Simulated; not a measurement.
{"formula": "Ag3AuS2", "space_group": "I4_132", "property": "phonon spectrum", "method": {"name": "harmonic phonons by finite displacements in r²SCAN", "program": "The DFT code for the forces and phonopy 4.13 for the interpolation, with our own scripts for the force constants and sums", "known_error": "In our tests of r²SCAN on insulators without moments, the highest optical frequency at Γ, without any longitudinal shift, was typically 1.3% from the measured one (91 crystals) and the entropy at 298 K 1.2% (62), with nine in ten within about 6 and 4%, but one soft polar mode was 30% too low."}, "notes": ["The force constants are from frozen waves at 3 distinct wavevectors, on a superlattice that is at least 16 Å across.", "The LO–TO splitting is from Born charges and ε∞ found by perturbation theory with r²SCAN.", "The optical frequencies at Γ are without the shift of the longitudinal modes.", "The sums over the modes are given whether or not the crystal survives to each temperature, and leave out anharmonicity and thermal expansion.", "An instability between the calculated wavevectors could be missed, as could a weak one to a uniform strain.", "The Debye temperature is that of a Debye spectrum with the same mean frequency, and can lie far from the usual one, which rests on the sound waves.", "The dispersion's lines are in the reciprocal axes of the conventional cell, and run from Γ up to the wave that doubles the primitive cell. A point with * is interpolated, which is least sure for the lowest branches, and can make a real mode imaginary. At ζ = 0 the longitudinal modes have their shift for that direction.", "The values leave out spin–orbit coupling.", "The remaining notes are on the crystal's structure and ground state.", "r²SCAN puts Cu's and Ag's filled d levels too high, so such a compound's gap is typically 0.6 to 1.1 eV too narrow, and can close."], "caution": "The crystal's structure or ground state is in some doubt; see the notes after the results.", "structure": {"cell": {"a": 9.775}, "sites": [["Ag", "24f", 0.3842, 0, 0.25], ["Au", "8a", 0.125, 0.125, 0.125], ["S", "16e", 0.2639, 0.2639, 0.2639]], "relaxed_in": "r²SCAN", "starting_structure": "a calculated one from the Open Quantum Materials Database"}, "values": {"has_imaginary_modes": false, "highest_frequency_cm-1": 318, "optical_frequencies_at_gamma_cm-1": [31, 31, 31, 31, 31, 38, 39, 39, 39, 41, 41, 41, 51, 51, 51, 52, 52, 52, 57, 57, 57, 58, 58, 64, 66, 66, 66, 67, 72, 72, 72, 76, 76, 78, 78, 78, 95, 95, 95, 101, 101, 101, 119, 119, 119, 130, 130, 151, 151, 151, 189, 189, 189, 214, 214, 214, 234, 234, 234, 239, 239, 299, 299, 299, 304, 304, 304, 304, 306], "highest_longitudinal_frequency_at_gamma_cm-1": 309, "frequencies_at_zone_boundary_cm-1": {"N": [23, 26, 27, 28, 33, 34, 35, 39, 40, 41, 41, 43, 43, 44, 45, 47, 50, 50, 51, 53, 55, 56, 58, 60, 61, 62, 62, 63, 67, 70, 70, 70, 72, 73, 75, 76, 81, 85, 86, 91, 93, 99, 102, 103, 104, 107, 109, 116, 147, 164, 165, 173, 178, 195, 200, 204, 210, 214, 226, 228, 230, 230, 235, 235, 294, 295, 301, 302, 304, 305, 312, 318], "H": [34, 35, 35, 36, 36, 36, 37, 37, 37, 45, 45, 45, 47, 47, 48, 48, 48, 48, 49, 49, 49, 54, 54, 61, 61, 61, 64, 64, 64, 67, 67, 67, 72, 72, 72, 83, 83, 83, 92, 92, 92, 102, 102, 102, 105, 105, 112, 122, 195, 195, 196, 196, 196, 209, 209, 209, 211, 211, 211, 217, 217, 217, 223, 223, 291, 296, 296, 296, 310, 316, 316, 316]}, "dispersion_cm-1": {"(ζ, 0, 0)": {"ζ = 0": [0, 0, 0, 31, 31, 31, 31, 34, 38, 39, 39, 39, 41, 41, 41, 51, 51, 51, 52, 52, 52, 57, 57, 58, 58, 58, 64, 66, 66, 67, 69, 72, 72, 72, 76, 76, 78, 78, 78, 95, 95, 95, 101, 101, 101, 119, 119, 119, 130, 130, 151, 151, 165, 189, 189, 208, 214, 214, 214, 234, 234, 234, 239, 239, 299, 299, 299, 304, 304, 304, 306, 309], "ζ = 1/2*": [23, 23, 30, 33, 36, 36, 37, 37, 38, 39, 40, 41, 46, 47, 47, 48, 49, 51, 52, 53, 54, 54, 56, 57, 59, 60, 62, 63, 65, 67, 68, 71, 72, 74, 75, 80, 80, 80, 88, 91, 95, 96, 98, 105, 106, 109, 110, 120, 157, 163, 165, 176, 180, 194, 197, 206, 211, 213, 217, 227, 229, 234, 235, 236, 294, 296, 297, 299, 309, 309, 311, 315], "ζ = 1": [34, 35, 35, 36, 36, 36, 37, 37, 37, 45, 45, 45, 47, 47, 48, 48, 48, 48, 49, 49, 49, 54, 54, 61, 61, 61, 64, 64, 64, 67, 67, 67, 72, 72, 72, 83, 83, 83, 92, 92, 92, 102, 102, 102, 105, 105, 112, 122, 195, 195, 196, 196, 196, 209, 209, 209, 211, 211, 211, 217, 217, 217, 223, 223, 291, 296, 296, 296, 310, 316, 316, 316]}, "(ζ, ζ, 0)": {"ζ = 0": [0, 0, 0, 31, 31, 31, 31, 34, 38, 39, 39, 39, 41, 41, 41, 51, 51, 51, 52, 52, 52, 57, 57, 58, 58, 58, 64, 66, 66, 67, 69, 72, 72, 72, 76, 76, 78, 78, 78, 95, 95, 95, 101, 101, 101, 119, 119, 119, 130, 130, 151, 151, 165, 189, 189, 208, 214, 214, 214, 234, 234, 234, 239, 239, 299, 299, 299, 304, 304, 304, 306, 309], "ζ = 1/4*": [12, 17, 30, 32, 33, 33, 35, 36, 37, 40, 40, 41, 43, 44, 44, 46, 48, 48, 52, 53, 54, 55, 57, 58, 60, 60, 63, 65, 67, 67, 70, 72, 73, 74, 75, 75, 78, 83, 85, 92, 92, 96, 99, 102, 104, 112, 115, 118, 142, 148, 155, 164, 170, 191, 193, 209, 211, 215, 218, 230, 233, 235, 238, 238, 296, 297, 300, 303, 304, 305, 309, 315], "ζ = 1/2": [23, 26, 27, 28, 33, 34, 35, 39, 40, 41, 41, 43, 43, 44, 45, 47, 50, 50, 51, 53, 55, 56, 58, 60, 61, 62, 62, 63, 67, 70, 70, 70, 72, 73, 75, 76, 81, 85, 86, 91, 93, 99, 102, 103, 104, 107, 109, 116, 147, 164, 165, 173, 178, 195, 200, 204, 210, 214, 226, 228, 230, 230, 235, 235, 294, 295, 301, 302, 304, 305, 312, 318]}, "(ζ, ζ, ζ)": {"ζ = 0": [0, 0, 0, 31, 31, 31, 31, 34, 38, 39, 39, 39, 41, 41, 41, 51, 51, 51, 52, 52, 52, 57, 57, 58, 58, 58, 64, 66, 66, 67, 69, 72, 72, 72, 76, 76, 78, 78, 78, 95, 95, 95, 101, 101, 101, 119, 119, 119, 130, 130, 151, 151, 165, 189, 189, 208, 214, 214, 214, 234, 234, 234, 239, 239, 299, 299, 299, 304, 304, 304, 306, 309], "ζ = 1/2*": [30, 30, 30, 30, 35, 35, 38, 38, 39, 39, 41, 41, 42, 42, 43, 43, 44, 44, 56, 56, 58, 58, 62, 62, 62, 62, 64, 64, 66, 66, 70, 70, 75, 75, 77, 77, 82, 82, 89, 89, 98, 98, 102, 102, 105, 105, 108, 108, 166, 166, 177, 177, 177, 177, 181, 181, 226, 226, 228, 228, 230, 230, 231, 231, 296, 296, 297, 297, 308, 308, 314, 314], "ζ = 1": [34, 35, 35, 36, 36, 36, 37, 37, 37, 45, 45, 45, 47, 47, 48, 48, 48, 48, 49, 49, 49, 54, 54, 61, 61, 61, 64, 64, 64, 67, 67, 67, 72, 72, 72, 83, 83, 83, 92, 92, 92, 102, 102, 102, 105, 105, 112, 122, 195, 195, 196, 196, 196, 209, 209, 209, 211, 211, 211, 217, 217, 217, 223, 223, 291, 296, 296, 296, 310, 316, 316, 316]}}, "density_of_states": {"bin_width_cm-1": 20, "percent_of_modes": [1, 12, 20, 17, 9, 7, 0, 2, 4, 4, 4, 8, 0, 0, 5, 6]}, "mean_frequency_cm-1": 121, "mean_frequency_by_element_cm-1": {"Ag": 73, "Au": 71, "S": 217}, "debye_temperature_of_the_mean_frequency_K": 231, "widest_gap_cm-1": 52, "branch_groups": [{"branches": 48, "range_cm-1": [0, 122], "kinetic_energy_percent": {"Ag": 72, "Au": 23}}, {"branches": 16, "range_cm-1": [130, 239], "kinetic_energy_percent": {"S": 90}}, {"branches": 8, "range_cm-1": [291, 318], "kinetic_energy_percent": {"S": 89, "Au": 11}}], "zero_point_energy_meV_per_atom": 22.4, "vibrational_free_energy_meV_per_atom": {"50 K": 20, "100 K": 12, "200 K": -19, "298 K": -61, "600 K": -234, "1000 K": -523}, "vibrational_entropy_J_per_K_mol_atoms": {"50 K": 10.6, "100 K": 21.8, "200 K": 36.4, "298 K": 45.8, "600 K": 62.8, "1000 K": 75.5}, "isochoric_heat_capacity_J_per_K_mol_atoms": {"50 K": 13.2, "100 K": 19.0, "200 K": 22.8, "298 K": 23.9, "600 K": 24.7, "1000 K": 24.8}, "isochoric_specific_heat_at_298_K_J_per_g_K": 0.245, "mean_on_site_force_constant_N_per_m": {"Ag": 42, "Au": 113, "S": 100}, "rms_displacement_along_one_axis_at_298_K_Å": {"Ag": 0.159, "Au": 0.139, "S": 0.14}, "rms_displacement_along_one_axis_at_0_K_Å": {"Ag": 0.052, "Au": 0.042, "S": 0.058}}, "ground_state": {"method": "r²SCAN", "program": "dft", "energy_above_hull_meV_per_atom": 6, "magnetic_order": "none"}, "notes_on_the_results": {"notes": ["The zone's boundary is listed only where a wave doubles the cell. The softest mode there has 64% of its kinetic energy on Ag and 30% on Au, and moves the atoms mostly across the wavevector. Ag moves furthest.", "The remaining notes are on the crystal's structure and ground state.", "Learned potentials relaxed some other structures of this formula and put them higher, and DFT didn't calculate them, so one may still be lower."]}, "run_times": {"this_property": ["r²SCAN single point (24 atoms, 6×6×6 k-mesh): 69 s on 4 vCPUs (AMD EPYC).", "r²SCAN single point, 31 runs: from 65 s (24 atoms, 6×6×6 k-mesh) to 10 min (48 atoms, 108 k-points) on 16 vCPUs, summing to 2.2 h.", "r²SCAN DFPT permittivity and Born charges with their ground state (24 atoms, 5×5×5 k-mesh, further k-points of its own for the field's response): 82 s on 16 vCPUs (AMD EPYC).", "phonopy, phonon spectrum and thermal properties from given force constants (24 atoms): 4 s on 4 vCPUs (Intel Xeon).", "phonopy, phonon density of states from given force constants (24 atoms): 2 s on 4 vCPUs (Intel Xeon).", "phonopy, phonon dispersion from given force constants (24 atoms): 2 s on 4 vCPUs (Intel Xeon).", "Together these used 35 vCPU-hours."]}}